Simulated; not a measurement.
{"formula": "CaInBr3", "space_group": "Cmcm", "property": "lattice thermal conductivity", "of": {"temperature_K": 600}, "method": {"name": "the phonons' Boltzmann equation with three-phonon, four-phonon and isotope scattering, and wave-like tunnelling between branches, on forces from r²SCAN+rVV10", "program": "The DFT code, phono3py 4.13 and FourPhonon 1.3, with our own scripts for the force constants", "known_error": "In our tests near 300 K, some in PBEsol, crystals that were too anharmonic for this method or had imaginary modes came out at 0.3 to 4 times the measured value."}, "notes": ["The crystal is taken as perfectly ordered, and any mixing of its elements on one kind of site, as in a solid solution, would usually lower the conductivity, and greatly if their masses differ widely.", "An element's sites are numbered in the order in which the structure lists them.", "Wavevectors q are in the reciprocal axes of the conventional cell. After ≡ comes the shortest equivalent one.", "The remaining notes are on the crystal's structure and ground state.", "The gap of a halide in r²SCAN+rVV10 is typically 25 to 35% too narrow, by our tests."], "caution": "Some of these results are doubtful; see the notes after them.", "values": {"conductivity_W_per_m_K": null}, "structure": {"cell": {"a": 4.223, "b": 13.864, "c": 10.828}, "sites": [["Ca", "4a", 0, 0, 0], ["In", "4c", 0, 0.2601, 0.25], ["Br", "4c", 0, 0.9328, 0.25], ["Br", "8f", 0, 0.3626, 0.5469]], "relaxed_in": "r²SCAN+rVV10", "starting_structure": "a calculated one from the Materials Project"}, "ground_state": {"method": "r²SCAN+rVV10", "program": "dft", "energy_above_hull_meV_per_atom": 0, "magnetic_order": "none"}, "notes_on_the_results": {"notes": ["The conductivity isn't settled, since in displacements as large as thermal motion's at 600 K the cubic forces are 37.9% of the harmonic ones, and we trust force constants of the lattice at rest only up to 30%. The fitted force constants give no imaginary phonon.", "Its phonons' widths are on average 35.1% of their frequencies, counting none as over 100%, where we trust this perturbation theory only up to 8%. Without four-phonon scattering, whose calculated rates are unsure once they are so high, the mean width would be 14.1%. The solution itself came to 0.29 W/(m K), as a mean over directions. That and the figures below may be far off, and count as no values. In our tests, crystals that were too anharmonic mostly came out at 0.4 to 0.9 times their measured conductivities, but CuI at 4 times. The force constants were fitted to the forces in 128 randomly displaced supercells, with Born charges found by perturbation theory with r²SCAN.", "By direction, the solution came to 0.31 W/(m K) along a, 0.21 along b and 0.35 along c.", "The heat capacity is 1.30 MJ/(m³ K). In displacements as large as classical thermal motion's, the cubic forces are 38% of the harmonic ones. The strongest bonds set that figure, which says little of a loosely held atom. Over all the modes, most of which carry little heat, the phonons' widths are on average 35.1% of their frequencies, and would be 14.1% without four-phonon scattering. Four-phonon collisions make 42% of the scattering of those that carry the heat.", "Half of the heat is carried by phonons below 88 cm⁻¹, and nine tenths below 191, in a spectrum that reaches 248 and whose widest gap runs from 151 to 176. Half is carried by free paths of over 0.69 nm, in modes that hold 4.0% of the heat capacity. Half is carried by phonons that are faster than 1.4 km/s, and half by those that live longer than 0.43 ps. These medians follow whichever modes still carry the heat, so more scattering can raise them.", "By frequency, in steps of 25 cm⁻¹ from zero, the shares of the heat are 29, 7, 8, 15, 12, 14, 0, 6 and 5%, with 3% above 225. By branch, counted from the lowest at each wavevector, the first 6 carry 9, 12, 10, 1, 1 and 1%, and the other 24 together 66%.", "These are the 8 modes with the largest shares of the heat on this mesh of 1,050 wavevectors, each with its number of equivalent wavevectors, its frequency, speed and lifetime, and their joint share: branch 3 at q = (1/15, 0, 0), ×2, 16 cm⁻¹, 2.9 km/s, 5.6 ps, 2.2%; branch 3 at q = (0, 1/5, 0), ×2, 12 cm⁻¹, 2.5 km/s, 8.6 ps, 2.1%; branch 1 at q = (1/15, 1/5, 1/7), ×8, 11 cm⁻¹, 1.4 km/s, 7.2 ps, 1.7%; branch 3 at q = (0, 0, 1/7), ×2, 14 cm⁻¹, 3.1 km/s, 4.9 ps, 1.6%; branch 2 at q = (0, 0, 1/7), ×2, 7 cm⁻¹, 1.5 km/s, 20 ps, 1.6%; branch 3 at q = (1/15, 0, 1/7), ×4, 20 cm⁻¹, 2.8 km/s, 2.5 ps, 1.4%; branch 2 at q = (0, 1/5, 0), ×2, 9 cm⁻¹, 1.9 km/s, 9.8 ps, 1.4%; branch 2 at q = (0, 1/5, 1/7), ×4, 11 cm⁻¹, 1.7 km/s, 6.5 ps, 1.3%. The modes nearest Γ also stand for the longer waves that the mesh misses, so their shares, and those of the lowest frequencies, depend on the mesh. The four-phonon rates are sampled at random, so the lifetime and share of a mode that is scattered mostly that way can be far off.", "It would be 41% higher without four-phonon scattering, the same with one isotope of each element, and the same by relaxation times, which treat every collision as resisting the flow. Tunnelling between modes gives 61% of it, or 0.18 W/(m K), which is left out of the shares of the heat above. Our own correction for the longest sound waves, which phono3py's mesh samples poorly, gives 3% of the conductivity. In grains of 100 nm, whose walls scatter every phonon, it is 0.29 W/(m K), or 100% as much. That includes 0.18 W/(m K) of tunnelling, which was calculated again with the walls' scattering added to the modes' widths. Of the heat in those grains, tunnelling aside, half is carried below 90 cm⁻¹ and nine tenths below 192, and the lowest three branches carry 29%. With tunnelling, the conductivity within such a grain is 0.31 W/(m K) along a, 0.21 along b and 0.34 along c. Tunnelling isn't calculated again for the mean values without four-phonon scattering and with one isotope of each element, but is held at 0.18 W/(m K).", "By the fitted force constants, the lowest optical mode at Γ is 29 cm⁻¹, moving the atoms mostly along c, with 58% of its kinetic energy on In and 39% on Br (34% on Br2); and the lowest mode of the waves that double the cell, at q = (1, 0, 1/2) ≡ (0, 1, 1/2), is 21 cm⁻¹, with 65% of its kinetic energy on Br (38% on Br1 and 27% on Br2) and 31% on In. Under 40 cm⁻¹ the fit can be off by tens of cm⁻¹, and can hide a weak instability. A mode can be low because its atoms are heavy, so these shares needn't show which atom is held most loosely.", "At 600 K its phonons are strongly damped. Heat then also shifts their frequencies, which is left out, and can change the value by a third or more.", "A separate calculation of its harmonic spectrum, by frozen waves, found no imaginary mode at its own wavevectors.", "The remaining notes are on the crystal's structure and ground state.", "An estimate puts this formula's other structure higher. It rests on a stored DFT result in the DFT code's r²SCAN, shifted by a fit to the scale of the DFT code's r²SCAN+rVV10. Only the shift depends on a structure that a learned potential relaxed."]}, "run_times": {"this_property": ["Drawing of randomly displaced supercells: 1 s on 4 vCPUs (AMD EPYC).", "r²SCAN+rVV10 single point, 72 runs: from 6 s (30 atoms, 2×2×2 k-mesh) to 13 s (50 atoms, 6 k-points) on 16 vCPUs (AMD EPYC), summing to 10 min.", "r²SCAN+rVV10 single point, 60 runs: from 11 s (50 atoms, 1 k-point) to 24 s (50 atoms, 2 k-points) on 4 vCPUs (AMD EPYC), summing to 17 min.", "r²SCAN DFPT permittivity and Born charges with their ground state (10 atoms, 48 k-points, further k-points of its own for the field's response): 11 s on 16 vCPUs (AMD EPYC).", "phono3py and FourPhonon, phonon Boltzmann transport with three-phonon scattering and randomly sampled four-phonon processes, after a fit of force constants to given forces (10 atoms, 1,050 three-phonon q-points): 4.8 min on 16 vCPUs (AMD EPYC).", "Together these used 5.3 vCPU-hours."]}}